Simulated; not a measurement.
{"formula": "SrPtSb", "space_group": "P-6m2", "property": "core-level shift in X-ray photoemission", "of": {"line": "Sr 3d", "reference": "strontium, in space group 225"}, "method": {"name": "r²SCAN without spin–orbit coupling, with a core electron lifted to the Fermi level on one atom in a supercell of 81 atoms, and the valence electrons relaxed (ΔSCF). Our own script subtracts the reference crystal's result", "program": "VASP 6.6.1", "known_error": "In our tests on 43 lines of metals it missed the measured shifts by 0.3 eV on average, and Pd's and Pt's in intermetallics were about 0.6 too high."}, "notes": ["A positive shift is a higher binding energy than the reference's. The initial-state part is from the level's depth in the ground state, and the screening part is positive where the hole is screened less well than in the reference. Satellites, vibrations and surfaces are left out.", "The level's depth is from the crystal's own cell, and the screening part from two runs of the supercell with the same settings, with the hole and without. There the hole's atom is a species of its own, and the others may have softer PAW files.", "The reference was calculated at its measured structure.", "The remaining notes are on the crystal's structure and ground state.", "A real form can lie above another if it is made at high pressure or temperature. DFT can also misrank two forms, as r²SCAN puts rutile above anatase, and hcp Co above bcc."], "values": {"binding_energy_from_the_fermi_level_eV": 133.1, "binding_energy_shift_eV": -1.1, "initial_state_part_eV": -1.56, "screening_part_eV": 0.46, "counted_from": "the Fermi level", "reference_counted_from": "the Fermi level"}, "structure": {"cell": {"a": 4.514, "c": 4.512}, "sites": [["Sr", "1a", 0, 0, 0], ["Pt", "1d", "1/3", "2/3", 0.5], ["Sb", "1f", "2/3", "1/3", 0.5]], "relaxed_in": "r²SCAN+rVV10", "starting_structure": "a calculated one from the Materials Project"}, "ground_state": {"method": "r²SCAN+rVV10", "program": "our DFT code", "energy_above_hull_meV_per_atom": 6, "magnetic_order": "none"}, "notes_on_the_results": {"notes": ["The remaining notes are on the crystal's structure and ground state.", "The crystal lies 6 meV per atom above another structure of this formula, one from Alexandria in space group I4_1md."]}, "run_times": {"this_property": ["VASP, r²SCAN ground state with its core levels, 2 runs: 19 s (1 atom, 16×16×16 k-mesh) and 71 s (3 atoms, 15×15×15 k-mesh) on 16 vCPUs (AMD EPYC).", "VASP, r²SCAN ΔSCF core-level binding energy from a ground state and a core-hole run, 2 runs: 13 min (27 atoms, 16 k-points) and 24 min (81 atoms, 3×3×3 k-mesh) on 16 vCPUs.", "Together these used 10 vCPU-hours.", "Its runs, timed or not, include those on its reference."]}}